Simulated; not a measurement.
{"material": "amorphous Pb₁₉Al₁₅La₁₅Te₅₁ oxide", "nominal_atomic_percent": {"Al": 5.64, "La": 5.64, "O": 62.41, "Pb": 7.14, "Te": 19.17}, "how_its_cells_were_made": "The learned potential PET-MAD-S 1.6 cooled 6 melts of about 100 atoms (starting temperature 3100 to 3600 K) at 68 to 79 K/ps, with its pressure corrected to DFT's, to 45% of their starting temperature, and then to 300 K in a few ps. VASP, in r²SCAN+rVV10 without spin, then relaxed each glass's atoms and volume at 0 K. Springs kept the hot anions from pairing. So fast a quench leaves more disorder than a real glass has, and the composition may really crystallise or unmix.", "cell": "Number 2 of 6. One cell's values scatter about the glass's.", "atoms_in_the_cell": {"Al": 5, "La": 5, "O": 60, "Pb": 7, "Te": 19}, "structure": {"method": "A learned potential's quench, last relaxed in r²SCAN+rVV10 by our DFT code.", "cubic_cell_side_angstrom": 11.577, "positions_angstrom": {"Al": [[1.51, 9.23, 1.93], [7.7, 0.49, 3.18], [4.79, 8.31, 7.87], [9.01, 1.21, 0.67], [2.49, 1.95, 0.66]], "La": [[5.99, 3.25, 1.41], [11.31, 10.71, 10.94], [7.69, 6.53, 7.18], [2.52, 2.85, 4.76], [9.34, 0.07, 6.83]], "O": [[9.84, 10.2, 5.14], [5.56, 7.62, 6.41], [9.46, 4.82, 6.11], [9.8, 10.21, 8.98], [10.25, 5.06, 0.24], [8.11, 1.12, 4.78], [5.4, 9.97, 8.17], [9.96, 2.38, 6.33], [8.61, 7.73, 5.03], [4.59, 1.48, 8.52], [7.12, 5.34, 4.78], [1.6, 0.42, 1.19], [11.28, 1.28, 9.42], [2.83, 0.21, 6.55], [1.07, 7.61, 2.54], [4.24, 1.3, 1.2], [0.27, 3.85, 4.98], [4.29, 10.29, 4.87], [8.56, 10.58, 2.61], [1.28, 2.39, 7.15], [5.79, 5.4, 2.33], [4.17, 3.09, 6.31], [1.34, 5.77, 9.31], [6.11, 11.38, 2.84], [0.17, 11.29, 7.07], [0.45, 10.27, 2.88], [2.94, 1.43, 10.55], [5.34, 7.97, 0.58], [3.63, 7.1, 8.62], [11.47, 7.98, 5.09], [8.21, 4.5, 2.18], [1.9, 2.8, 2.26], [1.1, 9.19, 0.26], [2.93, 6.55, 0.67], [9.42, 2.48, 11.09], [7.47, 0.07, 8.22], [9.63, 9.13, 0.38], [2.78, 5.08, 3.24], [7.97, 9.11, 7.33], [3.18, 9.07, 7.16], [8.51, 4.94, 8.99], [6.99, 4.47, 11.07], [10.46, 5.96, 2.96], [9.56, 7.27, 8.77], [7.95, 1.73, 1.96], [5.86, 4.61, 8.51], [5.74, 2.29, 10.79], [5.95, 7.65, 3.72], [1.96, 0.68, 3.95], [2.46, 5.36, 6.74], [3.27, 9.27, 1.97], [3.46, 3.75, 0.57], [0.82, 2.82, 11.51], [8.11, 11.44, 11.49], [6.21, 7.6, 8.97], [0.37, 8.66, 9.37], [10.53, 0.49, 1.07], [2.65, 7.63, 4.8], [7.24, 3.06, 6.59], [4.63, 1.88, 3.78]], "Pb": [[3.61, 3.71, 8.34], [4.5, 6.02, 5.12], [8.56, 6.33, 10.84], [6.48, 9.35, 5.15], [5.46, 1.25, 6.38], [0.59, 7.07, 11.2], [5.0, 6.28, 10.44]], "Te": [[8.4, 3.22, 5.19], [1.49, 0.68, 7.92], [1.91, 6.78, 7.86], [2.63, 10.02, 5.64], [0.46, 0.59, 2.71], [7.25, 6.31, 3.15], [11.06, 2.98, 10.24], [8.01, 9.84, 0.93], [10.56, 8.71, 8.1], [2.09, 4.64, 1.52], [11.1, 3.92, 6.65], [9.95, 8.68, 4.11], [4.25, 0.27, 2.86], [4.7, 0.82, 10.26], [10.1, 4.42, 2.03], [7.16, 9.89, 8.87], [7.19, 3.59, 9.37], [1.11, 6.71, 4.18], [4.11, 7.55, 1.9]]}}, "density": {"method": "The volume that VASP's r²SCAN+rVV10 gave after the learned potential's quench.", "known_error": "It was 4% from the measured density (root mean square) in 45 oxide glasses and dense films.", "g_per_cm3": 6.06}, "thermal_conductivity": {"method": "Calculated by the harmonic theory of Allen and Feldman, in r²SCAN+rVV10 without spin, by our plane-wave PAW DFT code. That relaxed the cell's atoms again at its volume, to 0.003 eV/Å, and found its force constants by perturbation theory, at 500 eV and Γ. They were interpolated to 4×4×4 wavevectors, with the long-ranged forces of the Born charges. A mode's diffusivity sums its couplings to the others by the heat flux, and we gave that sum's delta function a Gaussian's standard deviation of 0.91 meV, which is four spacings of the lower half of the modes. The modes have Bose–Einstein statistics, and the structure is frozen at every temperature. Anharmonicity, the long free paths of sound waves, any electrons' heat and a film's interfaces are left out.", "known_error": "It usually reads low, and it failed its check on films. For about 55 bulk oxide glasses at room temperature, it gave a median 0.8 of the measured value, and 0.65 to 1.1 for eight in ten. About a quarter of those were measured as diffusivities, which we multiplied by our own heat capacities. For 19 oxide and nitride films the median was 0.8 too, but that range was 0.5 to 1.6, and it predicted the changes between one laboratory's films no better than assuming none. In–Zn and In–Ga–Zn oxides read 0.45 to 0.75, and no oxide of Hf or Zr could be checked. Other temperatures are nearly unchecked, and the cold values can be much lower still, as Si₃N₄'s was at 100 K.", "at_300_k_w_per_m_k": 0.444, "along_x_y_and_z_at_300_k_w_per_m_k": [0.456, 0.438, 0.438], "by_temperature_w_per_m_k": {"100 K": 0.27, "150 K": 0.339, "200 K": 0.386, "250 K": 0.42, "300 K": 0.444, "400 K": 0.475, "500 K": 0.492, "600 K": 0.502}}, "dielectric_response": {"method": "Perturbation theory in r²SCAN+rVV10 by our DFT code, on a shifted 2×2×2 mesh, with the ions' part from the harmonic modes at Γ. One soft mode can dominate that part in a cell.", "known_error": "These weren't themselves checked against measurements. In 356 oxide cells both constants were a median 2% above those of a method in VASP, whose static constant erred by about 25% against measured oxides. That one was 1.6 to 1.8 times too high for five of nine films with much La or Zr, and only 0.4 to 0.6 of the four highest measured constants, those of Nb₂O₅, SrTa₂O₆, LaLuO₃ and a bismuth borate.", "electronic_dielectric_constant": 4.28, "static_dielectric_constant": 25.3, "mean_born_charges_e": {"Al": 2.99, "La": 4.33, "O": -2.17, "Pb": 3.13, "Te": 3.76}}, "run_times": ["r²SCAN+rVV10 relaxation, perturbation theory with a field and Allen–Feldman sums in our DFT code (96 atoms): 859 s on 16 vCPUs (AMD EPYC)."]}